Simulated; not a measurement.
{"formula": "LaCuOS", "space_group": "P4/nmm", "property": "relaxed structure and ground state", "method": {"name": "PBEsol", "program": "VASP 6.6.1", "in_general": "The crystal is relaxed with density functional theory in VASP, a plane-wave PAW code, using PBEsol, a GGA functional, with spin. DFT starts from a learned potential's guess (PET-MAD or PET-OMat) where that lies near the starting structure, and from the starting structure too where the guess goes far. A few collinear magnetic orders are tried wherever a moment survives, and the relaxation keeps the starting symmetry unless such an order lowers it. All this is at 0 K, for perfectly ordered crystals, without zero-point energy, spin–orbit coupling, a Hubbard U or long-range dispersion forces. VASP gives the energies, forces and stresses, and our own optimiser moves the atoms and the cell, with the stress corrected for the finite cutoff."}, "values": {"volume_Å3_per_atom": 16.24, "density_g_per_cm3": 6.4, "formation_energy_eV_per_atom": -2.112, "band_gap_eV": 1.55, "least_direct_gap_eV": 1.55, "magnetic_order": "none"}, "structure": {"origin_choice": 2, "cell": {"a": 3.936, "c": 8.387}, "sites": [["La", "2c", 0.25, 0.25, 0.3493], ["Cu", "2a", 0.75, 0.25, 0], ["O", "2b", 0.75, 0.25, 0.5], ["S", "2c", 0.25, 0.25, 0.8401]], "relaxed_in": "PBEsol", "starting_structure": "a measured one from the Crystallography Open Database", "before_relaxation": {"space_group": "P4/nmm", "origin_choice": 2, "cell": {"a": 3.996, "c": 8.517}, "sites": [["La", "2c", 0.25, 0.25, 0.3522], ["Cu", "2a", 0.75, 0.25, 0], ["O", "2b", 0.75, 0.25, 0.5], ["S", "2c", 0.25, 0.25, 0.839]]}}, "measured": ["Measured at an unlisted temperature: a = 3.996 Å and c = 8.517 Å (Ueda and Hosono, Thin Solid Films 411, 115, 2002; COD 1532334). The relaxed volume is 4.5% smaller. In the measured cell, the relaxed fractional coordinates put every atom within 0.03 Å of its measured place."], "notes_on_the_results": {"notes": ["Relaxed LaCuOS: space group P4/nmm, 8 atoms in the primitive cell, 16.24 Å³ per atom, 6.40 g/cm³", "Neighbours: La has 4 O at 2.34 Å and 4 S at 3.20 Å. Cu has 4 S at 2.38 Å and 4 Cu at 2.78 Å [CuS₄ tetrahedron]. O has 4 La at 2.34 Å. S has 4 Cu at 2.38 Å and 4 La at 3.20 Å. The shortest La–Cu distance is 3.53 Å and La–La 3.76 Å.", "Formation energy: −2.112 eV per atom, from double hcp La (space group P6_3/mmc), fcc Cu (space group Fm-3m), O₂ molecules and orthorhombic S₈ (space group Fddd).", "Magnetism: no moments survive from a start with parallel spins.", "Band gap (PBEsol): 1.55 eV, direct, at Γ."]}, "run_times": {"this_calculation": ["VASP, PBEsol single point, 2 runs (8 atoms): 46 s (75 k-points, spin-polarised, light settings) and 66 s (144 k-points) on 16 vCPUs.", "The learned potential PET-OMat, finite-difference Hessian to precondition DFT's relaxation (8 atoms): 8 s on 4 vCPUs (AMD EPYC).", "VASP, PBEsol relaxation (8 atoms, 75 k-points, 4 steps): 77 s on 16 vCPUs (Intel Xeon).", "VASP, PBEsol single point with band energies (8 atoms, 64 k-points, bands at 66 k-points): 41 s on 16 vCPUs (Intel Xeon).", "Together these used 62 vCPU-minutes."]}}